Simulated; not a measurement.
{"formula": "BaZnAsO", "space_group": "P-3m1", "property": "orbital make-up of the electronic states", "method": {"name": "r²SCAN, with Löwdin's projections of the states", "program": "our DFT code", "known_error": "In our tests on 61 crystals, our DFT code and VASP agreed within 0.05 eV on a centre and 1 point on a share nine times in ten, but another choice of orbitals often changes a share by 10 to 60% of itself, and typically moves a centre by 0.1 eV, or by 0.3 for an early metal's d and 0.7 for a metal's p."}, "notes": ["Our DFT code projects the states on free atoms' orbitals, made orthogonal by Löwdin's method, and our own script averages over energy, so counts and shares are approximate.", "A shell's centre is the mean energy of the middle 80% of its filled states, over all its element's atoms, and its marks are the means around their 10% and 90% points. Its count includes its share of the bonds, so a formally empty shell has one too.", "What a shell has below the lowest energy that is counted, as in the 2s bands of N, O and F, is left out, so its count can be short.", "In our tests against measurement (in arXiv:1505.05245 and arXiv:2007.11150), r²SCAN put the d states of Zn and Cd 1.6 to 3.2 eV too high.", "Densities of states are of both spins, and are converged to about 5%, except beside narrow peaks and in dips. Those at the Fermi level are averaged over about 0.1 eV, so beside a steep edge they take in its tail.", "The rest of the states lies in shells that aren't named, such as most elements' outer s, or in no orbital, as between the atoms. Most metals' empty p shells aren't projected on, so their neighbours' counts and shares take in part of that weight.", "The empty d shell of Ba is projected on for the shares, and not for the counts.", "The d shell of Ba is wide enough to take in part of the neighbours' states, so its weight at the Fermi level can be too high.", "These states are calculated without spin–orbit coupling, which would split Ba 5p."], "caution": "The crystal's structure or ground state is in some doubt; see the notes after the results.", "structure": {"cell": {"a": 4.423, "c": 10.302}, "sites": [["Ba", "2d", "1/3", "2/3", 0.1387], ["Zn", "2d", "1/3", "2/3", 0.6672], ["As", "2c", 0, 0, 0.3815], ["O", "2d", "1/3", "2/3", 0.8728]], "relaxed_in": "r²SCAN", "starting_structure": "a calculated one from the Alexandria database"}, "values": {"filled_shells": {"Ba 5p": {"electrons_per_atom": 5.8, "centre_eV": -12.71, "lower_mark_eV": -13.2, "upper_mark_eV": -11.2}, "Zn 3d": {"electrons_per_atom": 10.0, "centre_eV": -7.27, "lower_mark_eV": -7.4, "upper_mark_eV": -7.1}, "As 4s": {"electrons_per_atom": 1.8, "centre_eV": -11.14, "lower_mark_eV": -12.9, "upper_mark_eV": -7.4}, "As 4p": {"electrons_per_atom": 4.1, "centre_eV": -2.95, "lower_mark_eV": -5.7, "upper_mark_eV": -1.1}, "O 2p": {"electrons_per_atom": 5.2, "centre_eV": -3.07, "lower_mark_eV": -4.6, "upper_mark_eV": -2.2}}, "states_at_the_fermi_level_per_eV_per_atom": 0.018, "mean_states_per_eV_per_atom_in_ranges_from_the_fermi_level": {"−1.5 to 0 eV": 0.15, "−0.3 to 0 eV": 0.059, "0 to 0.3 eV": 0.008, "0 to 1.5 eV": 0.045}, "shares_at_the_fermi_level_percent": {"As 4p": 77, "O 2p": 4, "Zn 3d": 3, "Ba 5d": 3, "As 4s": 1, "the rest": 12}, "states_at_the_fermi_level_per_eV_per_atom_of_its_element": {"Ba 5d": 0.002, "Zn 3d": 0.002, "As 4s": 0.001, "As 4p": 0.057, "O 2p": 0.003}}, "ground_state": {"method": "r²SCAN", "program": "our DFT code", "energy_above_hull_meV_per_atom": 94, "magnetic_order": "none"}, "notes_on_the_results": {"notes": ["Energies are from the Fermi level, and states are counted down to −12 eV, or −17 for Ba 5p, Zn 3d and As 4s. A shell may have gaps between its marks, so its centre is a mean and needn't be a level. Weight in a distant band can pull a mark far out, and the centre too.", "Within 1.5 eV of the Fermi level the density of states, per eV and atom and averaged over about 0.1 eV, is highest (0.31) at the upper end of that range. Within 1.5 eV of the Fermi level it is lowest (0.008) at +0.10 eV.", "The remaining notes are on the crystal's structure and ground state.", "The ground state's bands, in r²SCAN, touch or overlap only slightly, and that functional can close a real gap."]}, "run_times": {"this_property": ["Our DFT code, r²SCAN single point with density of states, 2 runs (8 atoms, 324 k-points, 2,023-point k-mesh for the density of states): 13 to 14 s each on 16 vCPUs (AMD EPYC).", "Of these, the runs added for the analysis of the shells (methods run: r²SCAN) used 3.5 vCPU-minutes.", "Of these, the runs added for the analysis of the Fermi level (methods run: r²SCAN) used 3.7 vCPU-minutes.", "A calculation may also rest on runs that weren't added for it."]}}